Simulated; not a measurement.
{"material": "Ru on ZnTe(110)", "family": "semiconductors under one contact", "design": {"semiconductor": "ZnTe", "face": "(110)", "contact": "Ru"}, "name": "Ru on ZnTe(110)", "semiconductor": "ZnTe", "semiconductor_face": "(110)", "contact": "Ru", "contact_structure": "hcp", "contact_space_group": "P6_3/mmc", "spin": "none, so any magnetic order is left out", "terminating_element": null, "segregated_element": null, "method": "Periodic cells of alternating semiconductor and contact, each with two interfaces and its own orientation of the contact, which takes the strain. The learned potential PET-MAD chose each cell's endings and arrangement. Our DFT code then relaxed all but the semiconductor's middle in r²SCAN (PAW, 480 eV). A barrier joins r²SCAN's Fermi level to the bulk's HSE06 band edges through the electrostatic potential in that middle, with spin–orbit coupling in the valence edge. It and the interface energy are means of the cell's two interfaces. The interface energy is against the bulk semiconductor and the strained contact, whose strain energy is the learned potential's, at the chemical potentials given, which are in the middle of any range that is left free, and against the pure element for any added atoms. That with no reservoir has each cell at the potentials that favour it least, of those that the two crystals allow. A relaxation has settled once its forces are under 0.12 eV/Å and the next step promises under 0.03 eV, or once they are under 0.35 eV/Å and two steps have gained under 0.03 eV.", "check_against_measurements": {"summary": "The calculated electron barriers were compared with 84 published values, for cleanly laid metals and a few silicides on 16 semiconductors, and their difference between two semiconductors under one contact was 0.42 eV off (root mean square), or 0.38 eV without two partly finished cases. Diamond, SiC, GaN and ZnO were then set aside, as their barriers had been 0.6 to 1.2 eV off in separate checks of changing the contact, and on the other eleven it was 0.30 eV off, against 0.58 eV for predicting none, with barriers that were 0.16 eV too low on average, and nearly 0.4 eV on ZnS, ZnTe and CdTe. The difference between two contacts on one III–V crystal was worse than predicting none, and so was that between two nitrides or other such compounds on Si or Ge. On Ge, counting a later comparison, six of the seven contacts that were calculated under 0.35 eV measure 0.49 to 0.60. The ordered alloys, InAs, GaSb, AlSb, AlP, BP, BAs, BeTe, CdSe, the polar faces of CdS, compound contacts on any of these but Si and Ge, hole barriers, interface energies and the effect of changing the face are unchecked.", "properties": {"electron barrier": {"bar": "missed, with an error in a change of 0.42 eV, against a bar of 0.40 and 1.50 for predicting no change, once two partly finished cases are counted", "least_change_taken_as_resolved": "0.45 eV"}}, "failed": {"a barrier's change between two contacts on one III–V crystal": "an error in a change of 0.22 eV, against a bar of 0.40 and 0.17 for predicting no change", "a barrier's change between two nitrides or other such compounds on Si or Ge": "an error in a change of 0.36 eV, against a bar of 0.40 and 0.26 for predicting no change"}}, "notes": ["every interface is clean and at 0 K; the search lets the outer 3 to 4 Å of each crystal mix, which for a reactive metal can take up most or all of the contact, as that may be only 11 Å thick", "the search is short and can miss the lowest arrangement, and the barriers have no image lowering or band bending", "the k-mesh is shifted to leave out the zone's centre, so states at a band's very edge aren't sampled; a negative barrier means that the Fermi level lies in the band, and its size is rough", "VASP supplied the band edges' small steps from the k-mesh to the true extrema, and the spin–orbit shift"], "electron_barrier_eV": 1.33, "hole_barrier_eV": 0.63, "hse06_band_gap_eV": 1.96, "interface_energy_J_per_m2": 1.62, "interface_energy_with_no_reservoir_J_per_m2": 1.69, "values_are": "means over the cells", "cells_without_a_result": 0, "barrier_standard_error_eV": 0.53, "barrier_standard_error_is": "from these cells' scatter", "chemical_potentials_against_the_elements_eV": {"Zn": -0.57, "Te": -0.57, "Ru": 0.0}, "cells": [{"contact_face": "(0001)", "contact_strains_percent": [5.0, -0.6], "area_angstrom2": 105.8, "formula": "Ru128Te55Zn52", "electron_barrier_eV": 0.8, "hole_barrier_eV": 1.16, "interface_energy_J_per_m2": 1.49, "rough_electron_barriers_at_the_semiconductors_upper_and_lower_faces_from_the_field_in_its_middle_eV": [0.43, 1.16], "k_mesh": [4, 2, 1], "largest_force_eV_per_angstrom": 0.081, "relaxation_settled": true, "thickest_mixed_layer_angstrom": 0.0, "contact_atoms": 128, "contact_atoms_over_3.6_angstrom_from_the_semiconductors": 96, "structure_from_the_learned_potential": {"lattice_angstrom": [[4.324, 6.115, 0.0], [-12.971, 6.115, 0.0], [2.655, 2.164, 45.598]], "species": ["Ru", "Ru", "Ru", "Ru", "Ru", "Ru", "Ru", "Ru", "Ru", "Ru", "Ru", "Ru", "Ru", "Ru", "Ru", "Ru", "Ru", "Ru", "Ru", "Ru", "Ru", "Ru", "Ru", "Ru", "Ru", "Ru", "Ru", "Ru", "Ru", "Ru", "Ru", "Ru", "Zn", "Zn", "Te", "Zn", "Zn", "Te", "Te", "Zn", "Te", "Te", "Te", "Zn", "Te", "Te", "Te", "Zn", "Zn", "Te", "Zn", "Zn", "Te", "Te", "Te", "Zn", "Zn", "Zn", "Te", "Zn", "Te", "Te", "Zn", "Zn", "Te", "Te", "Te", "Te", "Te", "Zn", "Zn", "Zn", "Zn", "Te", "Te", "Te", "Te", "Zn", "Zn", "Zn", "Zn", "Te", "Te", "Te", "Te", "Zn", "Zn", "Zn", "Zn", "Te", "Te", "Te", "Te", "Zn", "Zn", "Zn", "Zn", "Te", "Te", "Te", "Te", "Zn", "Zn", "Zn", "Zn", "Te", "Te", "Te", "Te", "Zn", "Zn", "Zn", "Zn", "Zn", "Te", "Zn", "Zn", "Zn", "Te", "Te", "Te", "Zn", "Zn", "Te", "Zn", "Zn", "Te", "Te", "Te", "Te", "Te", "Te", "Zn", "Te", "Zn", "Zn", "Zn", "Te", "Te", "Ru", "Ru", "Ru", "Ru", "Ru", "Ru", "Ru", "Ru", "Ru", "Ru", "Ru", "Ru", "Ru", "Ru", "Ru", "Ru", "Ru", "Ru", "Ru", "Ru", "Ru", "Ru", "Ru", "Ru", "Ru", "Ru", "Ru", "Ru", "Ru", "Ru", "Ru", "Ru", "Ru", "Ru", "Ru", "Ru", "Ru", "Ru", "Ru", "Ru", "Ru", "Ru", "Ru", "Ru", "Ru", "Ru", "Ru", "Ru", "Ru", "Ru", "Ru", "Ru", "Ru", "Ru", "Ru", "Ru", "Ru", "Ru", "Ru", "Ru", "Ru", "Ru", "Ru", "Ru", "Ru", "Ru", "Ru", "Ru", "Ru", "Ru", "Ru", "Ru", "Ru", "Ru", "Ru", "Ru", "Ru", "Ru", "Ru", "Ru", "Ru", "Ru", "Ru", "Ru", "Ru", "Ru", "Ru", "Ru", "Ru", "Ru", "Ru", "Ru", "Ru", "Ru", "Ru", "Ru"], "cartesian_positions_angstrom": [[-3.661, 8.346, -18.54], [-1.729, 6.439, -18.514], [-8.229, 9.488, -18.495], [-11.756, 6.043, -18.486], [-4.453, 5.663, -18.498], [-6.348, 7.566, -18.494], [-5.244, 3.017, -18.489], [-10.92, 8.755, -18.473], [-7.173, 4.91, -18.49], [-0.685, 1.862, -18.465], [0.16, 4.543, -18.465], [-9.055, 6.811, -18.475], [-5.525, 10.269, -18.475], [-2.564, 3.755, -18.452], [2.834, 5.286, -18.445], [0.934, 7.221, -18.442], [-2.097, 7.99, -16.519], [-5.582, 4.592, -16.461], [-4.741, 7.23, -16.459], [-2.915, 5.339, -16.445], [0.894, 1.478, -16.435], [-10.159, 5.707, -16.432], [-6.651, 9.104, -16.433], [-9.371, 8.358, -16.409], [-3.962, 9.871, -16.422], [2.513, 6.882, -16.397], [-1.0, 3.433, -16.394], [-0.232, 6.108, -16.379], [1.675, 4.168, -16.375], [-8.572, 11.047, -16.376], [-7.517, 6.413, -16.387], [-3.743, 2.673, -16.298], [-3.513, 8.184, -14.377], [-6.096, 7.417, -14.353], [-0.218, 0.389, -14.335], [-0.784, 7.77, -14.328], [-10.912, 8.522, -14.316], [-8.147, 9.422, -14.312], [-8.664, 5.232, -14.271], [-2.239, 2.396, -14.234], [-4.144, 4.545, -14.237], [0.099, 4.605, -14.208], [-2.2, 7.676, -12.041], [-0.076, 6.111, -11.8], [-10.759, 7.761, -11.768], [-6.254, 7.347, -11.745], [-2.299, 1.624, -11.679], [-8.574, 6.26, -11.658], [-0.039, 0.33, -11.496], [-4.309, 4.741, -9.862], [-6.446, 9.106, -9.792], [-6.339, 3.14, -9.748], [-8.638, 4.518, -9.728], [-8.596, 10.689, -9.715], [-0.057, 4.589, -9.686], [2.153, 3.181, -9.609], [-2.324, 3.19, -9.5], [-4.332, 6.056, -7.617], [-2.189, 7.666, -7.604], [-8.618, 6.088, -7.572], [-6.487, 7.644, -7.573], [-10.786, 7.643, -7.563], [-8.618, 12.233, -7.54], [-0.042, 6.156, -7.525], [-2.155, 1.489, -7.521], [-8.647, 4.586, -5.405], [-4.324, 4.586, -5.405], [-8.647, 10.701, -5.405], [0.0, 4.586, -5.405], [-6.486, 9.172, -5.405], [-6.486, 3.057, -5.405], [2.162, 3.057, -5.405], [-2.162, 3.057, -5.405], [-6.486, 7.643, -3.243], [-2.162, 7.643, -3.243], [-10.809, 7.643, -3.243], [-2.162, 1.529, -3.243], [-8.647, 6.115, -3.243], [-4.324, 6.115, -3.243], [-12.971, 6.115, -3.243], [0.0, 6.115, -3.243], [-8.647, 4.586, -1.081], [-4.324, 4.586, -1.081], [-8.647, 10.701, -1.081], [0.0, 4.586, -1.081], [-6.486, 9.172, -1.081], [-6.486, 3.057, -1.081], [-10.809, 9.172, -1.081], [-2.162, 3.057, -1.081], [-6.486, 7.643, 1.081], [-2.162, 7.643, 1.081], [-10.809, 7.643, 1.081], [-2.162, 1.529, 1.081], [-8.647, 6.115, 1.081], [-4.324, 6.115, 1.081], [-12.971, 6.115, 1.081], [0.0, 6.115, 1.081], [-8.647, 4.586, 3.243], [-4.324, 4.586, 3.243], [-8.647, 10.701, 3.243], [0.0, 4.586, 3.243], [-6.486, 9.172, 3.243], [-6.486, 3.057, 3.243], [-10.809, 9.172, 3.243], [-2.162, 3.057, 3.243], [-6.486, 7.643, 5.405], [-2.162, 7.643, 5.405], [-10.809, 7.643, 5.405], [-2.162, 1.529, 5.405], [-8.647, 6.115, 5.405], [-4.324, 6.115, 5.405], [-12.971, 6.115, 5.405], [0.0, 6.115, 5.405], [-2.127, 3.096, 7.492], [-4.334, 4.488, 7.5], [-2.213, 9.167, 7.511], [2.175, 3.109, 7.521], [-6.482, 9.17, 7.542], [-8.671, 4.566, 7.566], [-8.628, 10.713, 7.616], [0.01, 4.629, 7.635], [0.025, 0.276, 9.523], [-4.279, 5.996, 9.575], [-6.398, 7.5, 9.633], [-8.599, 6.093, 9.676], [-0.042, 6.242, 9.751], [-2.326, 7.7, 9.7], [-10.687, 7.693, 9.707], [-2.181, 1.682, 9.732], [0.38, 4.319, 12.18], [-4.1, 5.202, 12.243], [-8.44, 5.13, 12.278], [-3.225, 8.34, 12.301], [-8.011, 9.311, 12.303], [-6.001, 7.428, 12.313], [-1.913, 2.528, 12.334], [-10.681, 8.31, 12.333], [-0.037, 0.254, 12.394], [-0.318, 7.638, 12.486], [-4.476, 7.057, 14.305], [0.084, 5.874, 14.373], [-8.283, 10.863, 14.405], [-7.257, 6.269, 14.413], [-9.122, 8.205, 14.438], [1.932, 3.973, 14.448], [-3.694, 9.737, 14.445], [-6.443, 8.939, 14.444], [2.754, 6.708, 14.462], [-0.716, 3.278, 14.477], [-9.917, 5.551, 14.462], [-11.81, 7.438, 14.48], [-5.323, 4.387, 14.476], [-3.389, 2.527, 14.497], [-1.863, 7.849, 14.496], [-2.653, 5.102, 14.498], [-4.849, 8.589, 16.47], [-5.668, 5.958, 16.47], [1.615, 5.556, 16.494], [-9.457, 9.76, 16.493], [-6.75, 10.526, 16.495], [-7.559, 7.838, 16.497], [-2.989, 6.69, 16.511], [-1.065, 4.808, 16.523], [-8.395, 5.174, 16.511], [0.833, 2.893, 16.528], [-6.494, 3.266, 16.528], [-3.792, 4.043, 16.534], [-10.274, 7.074, 16.532], [-1.875, 2.12, 16.544], [-0.016, 0.194, 16.537], [-0.258, 7.456, 16.54], [-9.105, 8.218, 18.639], [-9.919, 5.534, 18.653], [-6.396, 8.978, 18.634], [1.986, 4.019, 18.653], [-11.81, 7.451, 18.652], [-8.292, 10.886, 18.642], [-0.72, 3.256, 18.655], [2.78, 6.677, 18.661], [-2.614, 5.161, 18.657], [-3.428, 2.488, 18.654], [0.092, 5.923, 18.654], [-4.517, 7.068, 18.635], [-5.327, 4.409, 18.647], [-1.81, 7.827, 18.644], [-7.209, 6.305, 18.63], [-3.71, 9.744, 18.64], [-10.261, 7.088, 20.757], [-6.751, 10.523, 20.755], [-7.561, 7.853, 20.746], [0.823, 2.887, 20.762], [0.008, 0.204, 20.762], [-9.45, 9.762, 20.76], [-1.881, 2.12, 20.763], [1.63, 5.554, 20.768], [-3.778, 4.03, 20.756], [-0.262, 7.468, 20.76], [-1.07, 4.796, 20.763], [-5.671, 5.945, 20.752], [-6.48, 3.264, 20.748], [-2.968, 6.706, 20.753], [-8.369, 5.178, 20.75], [-4.861, 8.614, 20.747], [-9.103, 8.218, 22.878], [-9.911, 5.542, 22.873], [-6.401, 8.98, 22.868], [1.981, 4.012, 22.89], [-11.802, 7.455, 22.879], [-8.29, 10.892, 22.878], [-0.718, 3.251, 22.88], [2.792, 6.686, 22.879], [-2.611, 5.161, 22.871], [-3.423, 2.483, 22.876], [0.091, 5.922, 22.88], [-4.507, 7.072, 22.865], [-5.319, 4.395, 22.865], [-1.803, 7.832, 22.868], [-7.214, 6.308, 22.866], [-3.701, 9.744, 22.862], [-10.266, 7.084, 24.992], [-6.745, 10.524, 24.985], [-7.56, 7.854, 24.977], [0.815, 2.882, 25.001], [0.016, 0.216, 24.987], [-9.443, 9.77, 25.001], [-1.866, 2.119, 24.984], [1.634, 5.566, 25.001], [-3.764, 4.038, 24.97], [-0.257, 7.462, 24.982], [-1.062, 4.798, 24.991], [-5.67, 5.946, 24.965], [-6.487, 3.255, 24.965], [-2.967, 6.706, 24.972], [-8.362, 5.178, 24.98], [-4.858, 8.616, 24.974]]}, "structure_relaxed_in_r2scan": {"lattice_angstrom": [[4.324, 6.115, 0.0], [-12.971, 6.115, 0.0], [2.634, 2.162, 45.542]], "species": ["Ru", "Ru", "Ru", "Ru", "Ru", "Ru", "Ru", "Ru", "Ru", "Ru", "Ru", "Ru", "Ru", "Ru", "Ru", "Ru", "Ru", "Ru", "Ru", "Ru", "Ru", "Ru", "Ru", "Ru", "Ru", "Ru", "Ru", "Ru", "Ru", "Ru", "Ru", "Ru", "Zn", "Zn", "Te", "Zn", "Zn", "Te", "Te", "Zn", "Te", "Te", "Te", "Zn", "Te", "Te", "Te", "Zn", "Zn", "Te", "Zn", "Zn", "Te", "Te", "Te", "Zn", "Zn", "Zn", "Te", "Zn", "Te", "Te", "Zn", "Zn", "Te", "Te", "Te", "Te", "Te", "Zn", "Zn", "Zn", "Zn", "Te", "Te", "Te", "Te", "Zn", "Zn", "Zn", "Zn", "Te", "Te", "Te", "Te", "Zn", "Zn", "Zn", "Zn", "Te", "Te", "Te", "Te", "Zn", "Zn", "Zn", "Zn", "Te", "Te", "Te", "Te", "Zn", "Zn", "Zn", "Zn", "Te", "Te", "Te", "Te", "Zn", "Zn", "Zn", "Zn", "Zn", "Te", "Zn", "Zn", "Zn", "Te", "Te", "Te", "Zn", "Zn", "Te", "Zn", "Zn", "Te", "Te", "Te", "Te", "Te", "Te", "Zn", "Te", "Zn", "Zn", "Zn", "Te", "Te", "Ru", "Ru", "Ru", "Ru", "Ru", "Ru", "Ru", "Ru", "Ru", "Ru", "Ru", "Ru", "Ru", "Ru", "Ru", "Ru", "Ru", "Ru", "Ru", "Ru", "Ru", "Ru", "Ru", "Ru", "Ru", "Ru", "Ru", "Ru", "Ru", "Ru", "Ru", "Ru", "Ru", "Ru", "Ru", "Ru", "Ru", "Ru", "Ru", "Ru", "Ru", "Ru", "Ru", "Ru", "Ru", "Ru", "Ru", "Ru", "Ru", "Ru", "Ru", "Ru", "Ru", "Ru", "Ru", "Ru", "Ru", "Ru", "Ru", "Ru", "Ru", "Ru", "Ru", "Ru", "Ru", "Ru", "Ru", "Ru", "Ru", "Ru", "Ru", "Ru", "Ru", "Ru", "Ru", "Ru", "Ru", "Ru", "Ru", "Ru", "Ru", "Ru", "Ru", "Ru", "Ru", "Ru", "Ru", "Ru", "Ru", "Ru", "Ru", "Ru", "Ru", "Ru", "Ru", "Ru"], "cartesian_positions_angstrom": [[-3.64, 8.342, -18.525], [-1.729, 6.45, -18.513], [-8.219, 9.487, -18.499], [-11.743, 6.057, -18.481], [-4.441, 5.678, -18.501], [-6.336, 7.572, -18.494], [-5.256, 3.015, -18.485], [-10.911, 8.76, -18.465], [-7.163, 4.917, -18.5], [-0.664, 1.884, -18.462], [0.161, 4.544, -18.464], [-9.04, 6.83, -18.473], [-5.541, 10.266, -18.47], [-2.544, 3.773, -18.453], [2.836, 5.281, -18.443], [0.953, 7.222, -18.456], [-2.1, 7.985, -16.512], [-5.577, 4.577, -16.48], [-4.749, 7.244, -16.462], [-2.922, 5.336, -16.459], [0.878, 1.475, -16.446], [-10.146, 5.708, -16.444], [-6.67, 9.088, -16.449], [-9.366, 8.365, -16.412], [-3.982, 9.877, -16.452], [2.524, 6.88, -16.433], [-0.988, 3.448, -16.383], [-0.225, 6.1, -16.402], [1.66, 4.163, -16.382], [-8.581, 11.047, -16.392], [-7.527, 6.399, -16.41], [-3.754, 2.675, -16.371], [-3.495, 8.055, -14.381], [-6.09, 7.397, -14.34], [-0.228, 0.371, -14.364], [-0.822, 7.805, -14.347], [-10.893, 8.5, -14.335], [-8.126, 9.41, -14.306], [-8.649, 5.242, -14.291], [-2.288, 2.364, -14.282], [-4.165, 4.549, -14.266], [0.118, 4.625, -14.2], [-2.194, 7.67, -12.008], [-0.076, 6.122, -11.795], [-10.781, 7.766, -11.778], [-6.27, 7.318, -11.725], [-2.302, 1.644, -11.7], [-8.606, 6.278, -11.629], [-0.055, 0.348, -11.493], [-4.305, 4.74, -9.845], [-6.462, 9.096, -9.82], [-6.33, 3.139, -9.775], [-8.646, 4.506, -9.718], [-8.603, 10.697, -9.716], [-0.057, 4.588, -9.674], [2.15, 3.182, -9.624], [-2.325, 3.182, -9.507], [-4.337, 6.066, -7.623], [-2.192, 7.677, -7.598], [-8.616, 6.09, -7.59], [-6.489, 7.65, -7.569], [-10.782, 7.648, -7.558], [-8.616, 12.238, -7.553], [-0.05, 6.165, -7.539], [-2.154, 1.492, -7.514], [-8.647, 4.586, -5.405], [-4.324, 4.586, -5.405], [-8.647, 10.701, -5.405], [0.0, 4.586, -5.405], [-6.486, 9.172, -5.405], [-6.486, 3.057, -5.405], [2.162, 3.057, -5.405], [-2.162, 3.057, -5.405], [-6.486, 7.643, -3.243], [-2.162, 7.643, -3.243], [-10.809, 7.643, -3.243], [-2.162, 1.529, -3.243], [-8.647, 6.115, -3.243], [-4.324, 6.115, -3.243], [-12.971, 6.115, -3.243], [0.0, 6.115, -3.243], [-8.647, 4.586, -1.081], [-4.324, 4.586, -1.081], [-8.647, 10.701, -1.081], [0.0, 4.586, -1.081], [-6.486, 9.172, -1.081], [-6.486, 3.057, -1.081], [-10.809, 9.172, -1.081], [-2.162, 3.057, -1.081], [-6.486, 7.643, 1.081], [-2.162, 7.643, 1.081], [-10.809, 7.643, 1.081], [-2.162, 1.529, 1.081], [-8.647, 6.115, 1.081], [-4.324, 6.115, 1.081], [-12.971, 6.115, 1.081], [0.0, 6.115, 1.081], [-8.647, 4.586, 3.243], [-4.324, 4.586, 3.243], [-8.647, 10.701, 3.243], [0.0, 4.586, 3.243], [-6.486, 9.172, 3.243], [-6.486, 3.057, 3.243], [-10.809, 9.172, 3.243], [-2.162, 3.057, 3.243], [-6.486, 7.643, 5.405], [-2.162, 7.643, 5.405], [-10.809, 7.643, 5.405], [-2.162, 1.529, 5.405], [-8.647, 6.115, 5.405], [-4.324, 6.115, 5.405], [-12.971, 6.115, 5.405], [0.0, 6.115, 5.405], [-2.098, 3.106, 7.503], [-4.33, 4.482, 7.482], [-2.227, 9.169, 7.521], [2.169, 3.116, 7.544], [-6.492, 9.158, 7.57], [-8.681, 4.571, 7.553], [-8.629, 10.729, 7.621], [0.018, 4.668, 7.65], [0.025, 0.276, 9.56], [-4.29, 6.019, 9.538], [-6.414, 7.5, 9.659], [-8.614, 6.094, 9.677], [-0.056, 6.322, 9.793], [-2.352, 7.732, 9.709], [-10.693, 7.702, 9.722], [-2.164, 1.713, 9.735], [0.417, 4.303, 12.231], [-4.102, 5.211, 12.252], [-8.454, 5.13, 12.273], [-3.203, 8.33, 12.342], [-7.984, 9.328, 12.344], [-6.017, 7.376, 12.364], [-1.937, 2.563, 12.363], [-10.642, 8.266, 12.372], [-0.065, 0.253, 12.41], [-0.299, 7.603, 12.497], [-4.461, 7.059, 14.363], [0.105, 5.863, 14.394], [-8.284, 10.858, 14.426], [-7.269, 6.251, 14.424], [-9.099, 8.216, 14.479], [1.93, 3.954, 14.492], [-3.704, 9.731, 14.469], [-6.444, 8.93, 14.486], [2.772, 6.717, 14.492], [-0.705, 3.281, 14.504], [-9.893, 5.558, 14.469], [-11.815, 7.435, 14.485], [-5.311, 4.399, 14.501], [-3.391, 2.516, 14.512], [-1.846, 7.869, 14.505], [-2.662, 5.091, 14.503], [-4.854, 8.59, 16.491], [-5.677, 5.944, 16.495], [1.631, 5.563, 16.494], [-9.455, 9.756, 16.513], [-6.744, 10.531, 16.499], [-7.566, 7.822, 16.509], [-2.972, 6.685, 16.502], [-1.075, 4.803, 16.525], [-8.397, 5.166, 16.526], [0.814, 2.869, 16.538], [-6.491, 3.27, 16.528], [-3.798, 4.025, 16.543], [-10.284, 7.064, 16.53], [-1.886, 2.112, 16.553], [-0.018, 0.204, 16.563], [-0.268, 7.458, 16.557], [-9.114, 8.214, 18.614], [-9.911, 5.54, 18.635], [-6.405, 8.976, 18.62], [1.979, 4.022, 18.632], [-11.81, 7.443, 18.633], [-8.283, 10.89, 18.619], [-0.727, 3.26, 18.635], [2.778, 6.679, 18.654], [-2.618, 5.16, 18.641], [-3.429, 2.485, 18.633], [0.092, 5.92, 18.626], [-4.513, 7.07, 18.602], [-5.324, 4.409, 18.644], [-1.817, 7.833, 18.626], [-7.213, 6.301, 18.611], [-3.708, 9.74, 18.615], [-10.273, 7.085, 20.742], [-6.756, 10.523, 20.734], [-7.576, 7.847, 20.726], [0.812, 2.883, 20.739], [-0.006, 0.198, 20.746], [-9.461, 9.757, 20.737], [-1.888, 2.118, 20.742], [1.618, 5.55, 20.74], [-3.792, 4.024, 20.735], [-0.28, 7.458, 20.743], [-1.084, 4.794, 20.744], [-5.685, 5.941, 20.737], [-6.492, 3.265, 20.725], [-2.982, 6.699, 20.736], [-8.387, 5.173, 20.735], [-4.874, 8.609, 20.727], [-9.107, 8.223, 22.854], [-9.911, 5.552, 22.848], [-6.409, 8.981, 22.847], [1.976, 4.017, 22.864], [-11.814, 7.457, 22.857], [-8.291, 10.899, 22.842], [-0.718, 3.256, 22.858], [2.79, 6.692, 22.849], [-2.616, 5.163, 22.848], [-3.431, 2.484, 22.846], [0.09, 5.927, 22.843], [-4.513, 7.073, 22.833], [-5.321, 4.401, 22.848], [-1.803, 7.84, 22.836], [-7.218, 6.312, 22.844], [-3.706, 9.746, 22.834], [-10.283, 7.084, 24.972], [-6.76, 10.53, 24.959], [-7.57, 7.853, 24.957], [0.814, 2.889, 24.978], [-0.007, 0.21, 24.963], [-9.451, 9.774, 24.974], [-1.882, 2.121, 24.963], [1.623, 5.567, 24.976], [-3.778, 4.035, 24.947], [-0.278, 7.464, 24.959], [-1.076, 4.801, 24.969], [-5.691, 5.942, 24.957], [-6.502, 3.261, 24.944], [-2.979, 6.708, 24.949], [-8.378, 5.175, 24.957], [-4.867, 8.618, 24.946]]}}, {"contact_face": "(10-11)", "contact_strains_percent": [5.5, -4.7], "area_angstrom2": 52.9, "formula": "Ru55Te28Zn28", "electron_barrier_eV": 1.86, "hole_barrier_eV": 0.1, "interface_energy_J_per_m2": 1.76, "rough_electron_barriers_at_the_semiconductors_upper_and_lower_faces_from_the_field_in_its_middle_eV": [1.96, 1.77], "k_mesh": [4, 4, 1], "largest_force_eV_per_angstrom": 0.078, "relaxation_settled": true, "thickest_mixed_layer_angstrom": 0.0, "contact_atoms": 55, "contact_atoms_over_3.6_angstrom_from_the_semiconductors": 37, "structure_from_the_learned_potential": {"lattice_angstrom": [[0.0, 6.115, 0.0], [-8.647, 0.0, 0.0], [-1.583, 0.768, 44.053]], "species": ["Ru", "Ru", "Ru", "Ru", "Ru", "Ru", "Ru", "Ru", "Ru", "Ru", "Ru", "Ru", "Ru", "Ru", "Ru", "Ru", "Zn", "Zn", "Te", "Zn", "Te", "Te", "Te", "Zn", "Te", "Te", "Zn", "Zn", "Zn", "Zn", "Te", "Te", "Te", "Te", "Zn", "Zn", "Te", "Te", "Zn", "Zn", "Te", "Te", "Zn", "Zn", "Te", "Te", "Zn", "Zn", "Te", "Te", "Zn", "Zn", "Te", "Te", "Zn", "Zn", "Te", "Zn", "Te", "Zn", "Zn", "Te", "Zn", "Te", "Zn", "Te", "Te", "Te", "Zn", "Te", "Zn", "Zn", "Ru", "Ru", "Ru", "Ru", "Ru", "Ru", "Ru", "Ru", "Ru", "Ru", "Ru", "Ru", "Ru", "Ru", "Ru", "Ru", "Ru", "Ru", "Ru", "Ru", "Ru", "Ru", "Ru", "Ru", "Ru", "Ru", "Ru", "Ru", "Ru", "Ru", "Ru", "Ru", "Ru", "Ru", "Ru", "Ru", "Ru", "Ru", "Ru"], "cartesian_positions_angstrom": [[-1.244, 1.985, -18.241], [-7.753, 0.427, -18.24], [-5.578, 5.02, -18.235], [-3.398, 3.506, -18.191], [-5.14, 1.49, -17.916], [-0.814, 4.524, -17.902], [-7.295, 2.985, -17.906], [-2.973, 6.03, -17.887], [-3.023, 1.849, -16.233], [-0.822, 0.389, -16.207], [-7.328, 4.927, -16.204], [-5.158, 3.388, -16.124], [-6.94, 1.318, -15.978], [-4.807, 5.96, -15.971], [-0.426, 2.885, -15.914], [-2.616, 4.434, -15.807], [-7.086, 3.091, -14.167], [-4.799, 1.578, -14.156], [-0.517, 4.934, -14.126], [-1.889, 2.03, -14.02], [-4.363, 4.562, -13.817], [-6.532, 1.693, -12.0], [-2.364, 1.39, -11.637], [-0.049, 0.243, -11.549], [-4.338, 4.724, -9.846], [-8.607, 4.555, -9.687], [-6.344, 3.125, -9.656], [-2.254, 3.188, -9.647], [-4.321, 6.064, -7.608], [-8.653, 0.026, -7.551], [-6.476, 1.519, -7.567], [-2.174, 1.538, -7.557], [-4.324, 4.586, -5.405], [0.0, 4.586, -5.405], [-2.162, 3.057, -5.405], [-6.486, 3.057, -5.405], [-2.162, 1.529, -3.243], [-6.486, 1.529, -3.243], [0.0, 0.0, -3.243], [-4.324, 0.0, -3.243], [0.0, 4.586, -1.081], [-4.324, 4.586, -1.081], [-6.486, 3.057, -1.081], [-2.162, 3.057, -1.081], [-6.486, 1.529, 1.081], [-2.162, 1.529, 1.081], [-4.324, 0.0, 1.081], [0.0, 0.0, 1.081], [-4.324, 4.586, 3.243], [0.0, 4.586, 3.243], [-2.162, 3.057, 3.243], [-6.486, 3.057, 3.243], [-2.162, 1.529, 5.405], [-6.486, 1.529, 5.405], [0.0, 0.0, 5.405], [-4.324, 0.0, 5.405], [-8.629, 4.58, 7.544], [-2.165, 3.089, 7.55], [-4.335, 4.592, 7.573], [-6.473, 3.005, 7.617], [-8.516, 0.097, 9.634], [-2.169, 1.491, 9.664], [-4.448, 0.023, 9.74], [-6.47, 1.657, 9.853], [-2.233, 3.296, 11.534], [-8.53, 4.518, 11.755], [-4.219, 4.847, 12.071], [-5.739, 1.65, 13.651], [-6.47, 4.418, 13.676], [-2.208, 1.57, 13.861], [-0.052, 5.931, 13.898], [-4.489, 4.911, 15.449], [-6.7, 0.205, 15.554], [-0.154, 1.88, 15.599], [-2.307, 3.503, 15.626], [-4.098, 1.393, 15.785], [-6.314, 2.915, 15.869], [-1.912, 5.935, 15.913], [-8.46, 4.37, 15.959], [-1.986, 1.79, 17.554], [-8.483, 0.254, 17.578], [-4.139, 3.3, 17.562], [-6.346, 4.818, 17.66], [-5.871, 1.252, 17.872], [-3.712, 5.874, 17.874], [-8.034, 2.777, 17.953], [-1.542, 4.337, 17.949], [-5.979, 3.143, 19.656], [-8.118, 4.697, 19.663], [-1.678, 0.106, 19.653], [-3.826, 1.643, 19.625], [-7.725, 1.118, 19.977], [-1.237, 2.648, 19.982], [-3.409, 4.179, 19.969], [-5.553, 5.706, 19.98], [-7.817, 3.024, 21.701], [-1.341, 4.552, 21.699], [-3.489, 6.083, 21.699], [-5.654, 1.494, 21.713], [-0.893, 0.983, 22.024], [-3.06, 2.514, 22.023], [-5.217, 4.044, 22.03], [-7.379, 5.569, 22.04], [-0.98, 2.89, 23.75], [-3.147, 4.424, 23.759], [-5.3, 5.95, 23.758], [-7.465, 1.361, 23.755], [-2.722, 0.854, 24.066], [-4.887, 2.38, 24.086], [-7.036, 3.91, 24.061], [-0.563, 5.435, 24.066]]}, "structure_relaxed_in_r2scan": {"lattice_angstrom": [[0.0, 6.115, 0.0], [-8.647, 0.0, 0.0], [-1.595, 0.77, 44.042]], "species": ["Ru", "Ru", "Ru", "Ru", "Ru", "Ru", "Ru", "Ru", "Ru", "Ru", "Ru", "Ru", "Ru", "Ru", "Ru", "Ru", "Zn", "Zn", "Te", "Zn", "Te", "Te", "Te", "Zn", "Te", "Te", "Zn", "Zn", "Zn", "Zn", "Te", "Te", "Te", "Te", "Zn", "Zn", "Te", "Te", "Zn", "Zn", "Te", "Te", "Zn", "Zn", "Te", "Te", "Zn", "Zn", "Te", "Te", "Zn", "Zn", "Te", "Te", "Zn", "Zn", "Te", "Zn", "Te", "Zn", "Zn", "Te", "Zn", "Te", "Zn", "Te", "Te", "Te", "Zn", "Te", "Zn", "Zn", "Ru", "Ru", "Ru", "Ru", "Ru", "Ru", "Ru", "Ru", "Ru", "Ru", "Ru", "Ru", "Ru", "Ru", "Ru", "Ru", "Ru", "Ru", "Ru", "Ru", "Ru", "Ru", "Ru", "Ru", "Ru", "Ru", "Ru", "Ru", "Ru", "Ru", "Ru", "Ru", "Ru", "Ru", "Ru", "Ru", "Ru", "Ru", "Ru"], "cartesian_positions_angstrom": [[-1.278, 1.974, -18.233], [-7.772, 0.43, -18.243], [-5.585, 5.027, -18.228], [-3.417, 3.509, -18.198], [-5.128, 1.516, -17.906], [-0.808, 4.52, -17.912], [-7.282, 2.998, -17.897], [-2.972, 6.047, -17.87], [-3.04, 1.84, -16.212], [-0.841, 0.361, -16.203], [-7.35, 4.914, -16.192], [-5.15, 3.396, -16.11], [-6.966, 1.299, -15.974], [-4.832, 5.956, -15.974], [-0.453, 2.851, -15.95], [-2.62, 4.438, -15.87], [-7.058, 3.12, -14.175], [-4.759, 1.576, -14.129], [-0.484, 4.914, -14.121], [-1.85, 1.992, -14.013], [-4.332, 4.571, -13.836], [-6.533, 1.702, -12.024], [-2.37, 1.379, -11.643], [-0.039, 0.262, -11.517], [-4.341, 4.732, -9.858], [-8.613, 4.547, -9.688], [-6.344, 3.137, -9.643], [-2.268, 3.194, -9.646], [-4.319, 6.056, -7.603], [-8.655, 0.028, -7.544], [-6.472, 1.514, -7.575], [-2.176, 1.538, -7.568], [-4.324, 4.586, -5.405], [0.0, 4.586, -5.405], [-2.162, 3.057, -5.405], [-6.486, 3.057, -5.405], [-2.162, 1.529, -3.243], [-6.486, 1.529, -3.243], [0.0, 0.0, -3.243], [-4.324, 0.0, -3.243], [0.0, 4.586, -1.081], [-4.324, 4.586, -1.081], [-6.486, 3.057, -1.081], [-2.162, 3.057, -1.081], [-6.486, 1.529, 1.081], [-2.162, 1.529, 1.081], [-4.324, 0.0, 1.081], [0.0, 0.0, 1.081], [-4.324, 4.586, 3.243], [0.0, 4.586, 3.243], [-2.162, 3.057, 3.243], [-6.486, 3.057, 3.243], [-2.162, 1.529, 5.405], [-6.486, 1.529, 5.405], [0.0, 0.0, 5.405], [-4.324, 0.0, 5.405], [-8.637, 4.583, 7.554], [-2.172, 3.087, 7.546], [-4.342, 4.589, 7.572], [-6.481, 3.007, 7.604], [-8.521, 0.122, 9.616], [-2.189, 1.492, 9.679], [-4.483, 0.04, 9.705], [-6.483, 1.685, 9.857], [-2.24, 3.327, 11.52], [-8.543, 4.541, 11.738], [-4.289, 4.82, 12.038], [-5.661, 1.61, 13.653], [-6.5, 4.39, 13.645], [-2.188, 1.577, 13.877], [-0.082, 5.899, 13.909], [-4.47, 4.892, 15.466], [-6.677, 0.216, 15.555], [-0.124, 1.9, 15.614], [-2.272, 3.514, 15.662], [-4.081, 1.4, 15.826], [-6.301, 2.921, 15.852], [-1.912, 5.925, 15.913], [-8.423, 4.384, 15.968], [-1.985, 1.8, 17.566], [-8.484, 0.257, 17.598], [-4.153, 3.27, 17.582], [-6.335, 4.816, 17.651], [-5.86, 1.247, 17.868], [-3.681, 5.881, 17.907], [-8.015, 2.784, 17.966], [-1.506, 4.337, 17.966], [-5.974, 3.142, 19.659], [-8.119, 4.69, 19.67], [-1.663, 0.092, 19.676], [-3.819, 1.641, 19.647], [-7.716, 1.117, 19.981], [-1.238, 2.637, 19.973], [-3.408, 4.17, 19.966], [-5.545, 5.716, 19.977], [-7.832, 3.021, 21.711], [-1.335, 4.561, 21.699], [-3.502, 6.076, 21.699], [-5.667, 1.493, 21.704], [-0.894, 0.983, 22.039], [-3.056, 2.507, 22.026], [-5.211, 4.046, 22.027], [-7.375, 5.561, 22.034], [-0.992, 2.887, 23.766], [-3.161, 4.414, 23.758], [-5.311, 5.953, 23.777], [-7.475, 1.353, 23.761], [-2.735, 0.855, 24.052], [-4.9, 2.384, 24.06], [-7.062, 3.897, 24.065], [-0.55, 5.436, 24.058]]}}], "notes_on_the_results": {"notes": ["the search could add or remove atoms at the chemical potentials given, as if from a reservoir, and the interface energy includes what that gained; had the two crystals been their only source, with pure elements left over, the same cells would give 1.69 J/m², or less if those elements reacted in turn", "the calculated gap is 0.2 to 0.4 eV narrower than the measured one"]}, "run_times": ["structure search with the learned potential PET-MAD, 7 runs (111 to 235 atoms): 336 to 1,458 s each on 16 vCPUs (AMD EPYC, Intel Xeon).", "r²SCAN relaxation in our DFT code (235 atoms): 383 s on 60 vCPUs (AMD EPYC).", "r²SCAN single point in our DFT code (235 atoms): 946 s on 60 vCPUs (AMD EPYC).", "r²SCAN relaxation in our DFT code (111 atoms): 162 s on 16 vCPUs (Intel Xeon).", "r²SCAN single point in our DFT code (111 atoms): 217 s on 16 vCPUs (AMD EPYC)."]}